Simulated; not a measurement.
{"formula": "Rb2AgIrCl6", "space_group": "Fm-3m", "property": "lattice thermal conductivity", "of": {"temperature_K": 300}, "method": {"name": "harmonic phonons by finite displacements in r²SCAN+rVV10", "program": "Our DFT code for the forces and phonopy 4.13 for the interpolation, with our own scripts for the force constants and sums", "known_error": "In our tests of r²SCAN, 11 of 136 crystals with a measured structure had an imaginary mode, and in 7 crystals whose lowest mode was at 20i to 73i cm⁻¹, VASP's lay within 9 cm⁻¹ of it."}, "notes": ["The values leave out spin–orbit coupling.", "The remaining notes are on the crystal's structure and ground state.", "r²SCAN+rVV10 puts Cu's and Ag's filled d levels too high, so such a compound's gap is typically 1 to 2 eV too narrow, and can close.", "With spin–orbit coupling a gap in r²SCAN+rVV10 is usually too narrow, so it needn't be nearer the real one than the gap without."], "caution": "Some of these results are doubtful; see the notes after them.", "structure": {"cell": {"a": 9.998}, "sites": [["Rb", "8c", 0.25, 0.25, 0.25], ["Ag", "4a", 0, 0, 0], ["Ir", "4b", 0.5, 0.5, 0.5], ["Cl", "24e", 0.2639, 0, 0]], "relaxed_in": "r²SCAN+rVV10", "starting_structure": "a calculated one from the Alexandria database"}, "values": {"conductivity_W_per_m_K": null}, "ground_state": {"method": "r²SCAN+rVV10", "program": "our DFT code", "energy_above_hull_meV_per_atom": 0, "magnetic_order": "none"}, "notes_on_the_results": {"notes": ["No conductivity was calculated, since the Boltzmann equation needs every phonon to be real.", "There are imaginary modes at 3 of the 6 wavevectors that were calculated. The lowest calculated mode is 32i cm⁻¹ at Γ. It has 100% of its kinetic energy on Cl. Cl moves furthest. So the crystal would distort at 0 K, unless zero-point motion prevents it. Heat can make such a structure stable, which harmonic phonons can't show."]}, "run_times": {"this_property": ["Our DFT code, r²SCAN+rVV10 single point (10 atoms, 128 k-points): 10 s on 4 vCPUs (Intel Xeon).", "Our DFT code, r²SCAN+rVV10 single point, 24 runs: from 8 s (10 atoms, 128 k-points) to 44 s (40 atoms, 32 k-points) on 16 vCPUs (AMD EPYC), summing to 11 min.", "Our DFT code, r²SCAN DFPT permittivity and Born charges with their ground state (10 atoms, 5×5×5 k-mesh, further k-points of its own for the field's response): 16 s on 16 vCPUs (AMD EPYC).", "phonopy, phonon spectrum and thermal properties from given force constants (10 atoms): 2 s on 4 vCPUs (AMD EPYC).", "phonopy, phonon density of states from given force constants (10 atoms): 3 s on 4 vCPUs (AMD EPYC).", "Together these used 2.9 vCPU-hours."]}}